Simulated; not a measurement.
{"formula": "Sr6N3H2Br", "space_group": "P-3m1", "property": "band gap", "method": {"name": "HSE06, without phonons or spin–orbit coupling, but for the values that name the coupling", "program": "dft", "known_error": "In our tests on 150 semiconductors to which it gave 1 to 4 eV, HSE06 missed the measured gap by 0.3 eV on average, and was up to about 1 eV too narrow in ionic ones."}, "structure": {"cell": {"a": 3.852, "c": 19.945}, "sites": [["Sr", "2c", 0, 0, 0.2465], ["Sr", "2d", "1/3", "2/3", 0.0676], ["Sr", "2d", "1/3", "2/3", 0.6183], ["N", "1a", 0, 0, 0], ["N", "2d", "1/3", "2/3", 0.3142], ["H", "2d", "1/3", "2/3", 0.8429], ["Br", "1b", 0, 0, 0.5]], "relaxed_in": "r²SCAN", "starting_structure": "a calculated one, made by putting other elements into a structure from the Materials Project or the Crystallography Open Database and relaxing it with the learned potential PET-OMat"}, "values": {"band_gap_eV": 2.82, "gap_type": "direct", "valence_top_at": "M", "conduction_bottom_at": "M", "least_direct_gap_eV": 2.82, "band_gap_with_spin_orbit_eV": 2.81}, "ground_state": {"method": "r²SCAN", "program": "dft", "energy_above_hull_meV_per_atom": 4, "band_gap_eV": 2.21, "magnetic_order": "none"}, "notes_on_the_results": {"notes": ["The gap with spin–orbit coupling is HSE06's, less the 0.01 eV that the coupling takes from the gap in r²SCAN on this structure."]}, "run_times": {"this_property": ["HSE06 single point with band energies (12 atoms, 36 k-points, bands at 4 k-points): 13 s on 16 vCPUs (AMD EPYC).", "r²SCAN+SOC single point with band energies (12 atoms, 36 k-points, with a search for the band edges over many further k-points): 20 s on 16 vCPUs (Intel Xeon).", "Together these used 8.8 vCPU-minutes.", "Of these, the runs added for a study of the band edges with spin–orbit coupling (methods run: r²SCAN+SOC) used 5.3 vCPU-minutes.", "A calculation may also rest on runs that weren't added for it."]}}